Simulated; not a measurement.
{"step": "Ir(CH3C(O)CC(CH3)O)* → Ir* + CH3C(O)CC(CH3)O*", "face": "Ir(211)", "about": "Part of a network of reactions for the thermal atomic layer deposition of Ir on itself. The slab was cut from the crystal at rev-vdW-DF2's lattice (a = 3.859 Å), and is 8.5 Å thick, with its lowest 50% of atoms held. It has (111) terraces three atoms wide, between (100) steps. In rev-vdW-DF2's tests of this slab with Cl, CO and an adatom, a finer k-mesh than the energies' moved an energy of adsorption by up to 0.008 eV (0.4%), a wider cell (where the site was the same) by 0.009 eV (0.5%), and more held layers by 0.02 eV (1.2%), where the percentages are of those energies' mean size.", "method": "Plane-wave PAW DFT in our DFT code. rev-vdW-DF2 made the structures and vibrations, from starts that learned potentials proposed, and r²SCAN+rVV10, optB88-vdW and RPBE are single points on those structures. optB88-vdW is close kin to rev-vdW-DF2, so their agreement shows little, and RPBE has no dispersion, so it binds large fragments too weakly. A star marks what is adsorbed. Each fragment is alone in its cell on a clean face, where a film that grows is crowded and rough. Energies are electronic, with no zero-point energy unless they say so. The slab is Ir72, with its lowest 36 atoms held, in a cell of 1.09 nm² by 27.5 Å, with a dipole correction. Its k-mesh is 2×2 shifted for structures and 3×3 shifted for energies, which are extrapolated from a Gaussian smearing of 0.2 eV. Each energy had a search for lower electronic states. rev-vdW-DF2's also tested for a magnet, and the other methods have spin only where it found one. Wavenumbers are with the slab held still, so by the reduced mass the stretch of a bond to one of its atoms is too low, by up to about half where that atom is much the lighter. Reactants and products are each at their lowest found, and apart, from runs that aren't among those timed here. Atoms count as bonded within 1.22 times the sum of their covalent radii plus 0.1 Å, and hollows of different stacking aren't told apart.", "search": "The learned potential PET-MAD began 32 scans, and refined the lowest, which it also tried at 24 other places. Another learned potential climbed from 32 copies of the lowest tops. DFT tried 3 of the lowest paths, and a lower one may exist. Moves between sites and conformers are taken to be faster than the step. One calculator jumped between all these structures, which is the likely cause of any warning on its trajectory's energy.", "known_errors": ["Against 15 barriers of small molecules on Ru, Rh, Ir and NiAl, derived from measurements (three are those of functionals that match molecular beams, one of them RPBE), the mean absolute error was 0.41 eV (46% of the mean size) in rev-vdW-DF2, 0.50 (55%) in r²SCAN+rVV10, 0.35 (39%) in optB88-vdW and 0.16 (18%) in RPBE. On average rev-vdW-DF2 put the 7 from the gas 0.56 eV (77%) too low, the 5 splittings on the surface 0.29 eV (31%) too low and the 3 recombinations 0.28 eV (22%) too high. In rev-vdW-DF2, 29 differences between them of over 0.2 eV (0.87 on average) were 58% off, and 86% had the right sign. So rev-vdW-DF2 missed our pass mark (0.2 eV and 25%, with differences under 50% off and 85% right in sign). RPBE met it. Trends between faces are barely tested. No measured case had a halogen, a precursor or a large ligand, or was on Mo or a silicide.", "In all 26 whole reactions that were checked against tabulated enthalpies (of metal halides, carbonyls and RuO₄), all four methods put the way from the gaseous precursor to the film too far uphill, by a mean 1.6 to 1.9 eV a molecule (47% to 57% of the mean size). Their spread doesn't show this error, and how it's shared among the steps is unknown.", "A random 162 steps were searched again on PET-MAD alone, about three times as hard and from another seed. In rev-vdW-DF2 its top was over 0.1 eV lower (about 14% of a typical barrier) in 24, and that much higher in 11. Only 10 of the lower ones were converged saddles that lead to the products, and those were at most 0.5 eV lower.", "As a test of the program alone, VASP made r²SCAN+rVV10 single points on the same structures for 1099 steps of smaller fragments without spin. Its barriers differed from our DFT code's by a mean 0.004 eV (0.6% of their mean size), and by at most 0.03."], "outcome": "On the lowest proposed path DFT found no saddle, and its products relaxed straight back to the reactants. The path may rise further, so the barrier is a lower bound for it. The top is no stationary point: DFT relaxed it with its reacting coordinates held where PET-MAD's path was highest, and with springs on any other bond within the adsorbate that was about to part.", "top_above_the_reactants_eV": {"rev-vdW-DF2": 0.52, "r²SCAN+rVV10": 0.63, "optB88-vdW": 0.39, "RPBE": 0.05, "range": "0.58 eV, 146% of their mean size (0.24 eV without RPBE)"}, "reaction_energy_eV": {"rev-vdW-DF2": -0.19, "r²SCAN+rVV10": -0.13, "optB88-vdW": -0.3, "RPBE": -0.65, "range": "0.52 eV, 164% of their mean size (0.17 eV without RPBE)", "signs": "agree"}, "rates": {"about": "By transition-state theory, at kT/h over the highest in free energy of the top and the two sides, with no tunnelling, diffusion or count of equivalent paths. Where two fragments meet, a constant is per site, and is to be multiplied by both coverages. The adsorbate's atoms vibrate harmonically on a rigid slab, with imaginary modes and those under 50 cm⁻¹ raised to that, which understates the entropy of what is loosely bound.", "°C": [200, 300, 400], "forward": {"rev-vdW-DF2_zero_point_change_to_the_top_eV": 0.05, "rev-vdW-DF2_prefactor_over_the_top_at_300_°C_per_s": "3.8e+12", "log10_rate_constant_per_s": {"rev-vdW-DF2": [6.5, 7.5, 8.3], "r²SCAN+rVV10": [5.4, 6.6, 7.5], "optB88-vdW": [7.9, 8.7, 9.3], "RPBE": [11.5, 11.7, 11.8], "range": [6.1, 5.1, 4.3], "range_without_RPBE": [2.5, 2.1, 1.8]}}, "backward": {"rev-vdW-DF2_zero_point_change_to_the_top_eV": -0.01, "rev-vdW-DF2_prefactor_over_the_top_at_300_°C_per_s": "1.2e+12", "log10_rate_constant_per_s": {"rev-vdW-DF2": [4.6, 5.9, 6.8], "r²SCAN+rVV10": [4.0, 5.5, 6.4], "optB88-vdW": [4.8, 6.0, 6.9], "RPBE": [4.7, 6.0, 6.9], "range": [0.8, 0.5, 0.5], "range_without_RPBE": [0.8, 0.5, 0.5]}}}, "in_rev-vdW-DF2": {"apart": {"Ir(CH3C(O)CC(CH3)O)*": "Ir to 5 Ir; O to 1 Ir; C to 2 Ir; C to 1 Ir", "Ir*": "Ir to 5 Ir", "CH3C(O)CC(CH3)O*": "O to 1 Ir (×2); C to 1 Ir"}, "along_the_path": {"before": {"eV_against_the_top_on_the_structures_mesh": -0.4, "parting_Ir1–C8_Å": 2.17, "bonded": "Ir to 5 Ir; O to 1 Ir (×2); C to 1 Ir"}, "top": {"eV_against_the_top_on_the_structures_mesh": 0.0, "parting_Ir1–C8_Å": 3.17, "bonded": "Ir to 5 Ir; O to 1 Ir (×2); C to 1 Ir"}}, "at_the_top": {"bonds_to_the_slab_Å": {"Ir1–Ir(s)": [2.54, 2.54, 2.64, 2.65, 2.65], "O7–Ir(s)": [2.03], "C8–Ir(s)": [2.04], "O14–Ir(s)": [2.08]}, "own_bonds_Å": {"C2–C6": 1.51, "C6–O7": 1.3, "C6–C8": 1.42, "C8–C9": 1.43, "C9–C10": 1.51, "C9–O14": 1.29}, "bader_charge_e": -0.67, "bader_charges_e": {"Ir1": -0.04, "C2": 0.02, "C6": 0.7, "O7": -1.04, "C8": -0.19, "C9": 0.72, "C10": 0.02, "O14": -1.04}, "work_function_eV": {"clean": 5.53, "with_it": 4.33}, "d_band_centre_of_the_bonded_atoms_when_clean_eV": -2.07, "largest_move_of_a_slab_atom_Å": 0.13, "wavenumbers_cm-1": "30 60 107 110 121 129 144 151 159 228 248 264 293 319 380 496 546 595 638 650 840 939 990 995 1001 1005 1263 1278 1332 1341 1357 1361 1409 1419 1444 1445 2956 2959 3018 3020 3049 3052", "structure_Å": "Ir1 0.00 0.00 0.71; C2 0.63 -3.74 4.22; H3 -0.13 -4.44 4.59; H4 0.52 -2.80 4.77; H5 1.62 -4.17 4.42; C6 0.49 -3.54 2.73; O7 1.46 -4.10 2.08; C8 -0.54 -2.81 2.07; C9 -1.72 -2.29 2.69; C10 -2.18 -2.61 4.09; H11 -3.19 -2.20 4.22; H12 -1.52 -2.15 4.85; H13 -2.20 -3.69 4.27; O14 -2.56 -1.53 2.07; Ir(s) -1.05 0.98 -1.38; Ir(s) 1.13 -0.82 -1.40; Ir(s) 1.43 1.76 -0.64; Ir(s) -0.34 -2.55 0.06; Ir(s) -2.44 -0.84 0.11; Ir(s) 1.73 -4.29 0.07"}}, "run_times": ["a search for a fragment's poses with the learned potential PET-MAD (86 atoms): 1,569 s on 16 vCPUs (Intel Xeon).", "a search for a step's saddles with the learned potential PET-MAD (86 atoms): 1,520 s on 16 vCPUs (AMD EPYC).", "rev-vdW-DF2 search for a saddle and its ends in our DFT code, with the learned potential PET-MAD choosing the steps, 2 runs (86 atoms): 1,085 to 1,968 s each on 16 vCPUs (AMD EPYC).", "rev-vdW-DF2 relaxation of a slab in our DFT code (72 atoms): 37 s on 16 vCPUs (AMD EPYC).", "rev-vdW-DF2 single point on a slab in our DFT code, with a search for lower electronic states, 3 runs (72 to 86 atoms): 43 to 546 s each on 16 vCPUs (AMD EPYC).", "r²SCAN+rVV10 single point on a slab in our DFT code, with a search for lower electronic states, 2 runs (72 to 86 atoms): 248 to 302 s each on 16 vCPUs (AMD EPYC).", "optB88-vdW single point on a slab in our DFT code, with a search for lower electronic states, 2 runs (72 to 86 atoms): 71 to 76 s each on 16 vCPUs (AMD EPYC).", "RPBE single point on a slab in our DFT code, with a search for lower electronic states, 2 runs (72 to 86 atoms): 49 to 53 s each on 16 vCPUs (AMD EPYC).", "searches for saddles and their ends with a learned potential, and not DFT (86 atoms): 66 s on one shared H100.", "rev-vdW-DF2 force constants of an adsorbate by finite differences in our DFT code, 3 runs (86 atoms): 613 to 2,011 s each on 16 vCPUs (AMD EPYC, Intel Xeon)."]}